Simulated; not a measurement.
{"formula": "Sc6Mg5Tl", "space_group": "Cmmm", "property": "plasma frequency and Fermi velocity", "method": {"name": "r²SCAN", "program": "The DFT code and BoltzTraP2 26.3.1", "known_error": "In our tests on 28 metals, its plasma frequencies missed the measured ones by 13% in the median and were mostly too high, most of all in the magnets Fe and FeSn, at 1.7 and 2.6 times the measured."}, "notes": ["BoltzTraP2 interpolated the bands from 8658 irreducible k-points. The sums over the Fermi surface are at 300 K, without spin–orbit coupling. The plasma frequency is Drude's, unscreened. All electrons are taken to have one mean free path λ, which isn't calculated. Correlations that make electrons heavier are left out.", "These are the figures of the magnetic order that is given, and can change much with that order."], "caution": "The crystal's structure or ground state is in some doubt; see the notes after the results.", "structure": {"cell": {"a": 5.093, "b": 15.321, "c": 7.078}, "sites": [["Sc", "4k", 0, 0, 0.2499], ["Sc", "8n", 0, 0.3331, 0.2485], ["Mg", "2b", 0.5, 0, 0], ["Mg", "4i", 0, 0.1663, 0], ["Mg", "4j", 0, 0.1714, 0.5], ["Tl", "2c", 0.5, 0, 0.5]], "relaxed_in": "r²SCAN", "starting_structure": "a calculated one from the Alexandria database"}, "values": {"plasma_frequency_eV": 2.58, "rms_fermi_velocity_1e5_m_per_s": 2.77, "resistivity_times_mean_free_path_1e-16_ohm_m2": 22.6, "lowest_plasma_frequency_eV": 2.39, "highest_plasma_frequency_eV": 2.9, "resistivity_times_mean_free_path_along_best_axis_1e-16_ohm_m2": 18.1, "resistivity_times_mean_free_path_along_worst_axis_1e-16_ohm_m2": 26.1}, "ground_state": {"method": "r²SCAN", "program": "dft", "energy_above_hull_meV_per_atom": 4, "magnetic_order": "antiferromagnetic", "kind_of_order_is_decided_in_this_method": false}, "notes_on_the_results": {"notes": ["The plasma frequency is 2.90 eV along a, 2.43 along c and 2.39 along b, with a root mean square of 2.58. On their own k-mesh, these sums have 0.76 states per eV and atom at the Fermi level.", "The resistivity times λ is 18.1 × 10⁻¹⁶ Ω m² along a, 25.7 along b and 26.1 along c, with a harmonic mean of 22.6.", "The remaining notes are on the crystal's structure and ground state.", "The magnetic order is undecided, since the lowest states are too close to rank with confidence. DFT often gives a metal weak moments that the real one lacks, so this one's may not be real."]}, "run_times": {"this_property": ["r²SCAN single point with band energies, 35 runs (24 atoms, 160 k-points, spin-polarised): from 71 s (bands at 36 k-points) to 11 min (bands at 542 k-points) on 16 vCPUs (Intel Xeon), summing to 2.4 h.", "BoltzTraP2, band interpolation and Boltzmann transport, 5 runs (24 atoms): from 3 s (30 bands, 36 irreducible k-points) to 14 s (36 bands, 1,220 irreducible k-points) on 4 vCPUs (AMD EPYC), summing to 31 s.", "BoltzTraP2, band interpolation and Boltzmann transport, 2 runs (24 atoms, 36 bands): 51 s (3,168 irreducible k-points) and 4.8 min (8,658 irreducible k-points) on 32 vCPUs (AMD EPYC).", "Together these used 42 vCPU-hours."]}}